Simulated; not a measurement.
{"material": "amorphous Ge₂₈Sb₅Se₄₃Te₂₄", "family": "infrared chalcogenide glasses", "design": {"base": "Se", "second": "Te", "second_percent": 24, "third": "Ge", "third_percent": 28, "fourth": "Sb", "fourth_percent": 5}, "nominal_atomic_percent": {"Ge": 28.0, "Sb": 5.0, "Se": 43.0, "Te": 24.0}, "method": "One cell of this glass, which learned potentials quenched from the melt and DFT then relaxed. One cell's values scatter about the glass's. The melts were cooled under a load, which was chosen to bring six trial glasses near their measured densities. So fast a quench leaves more disorder than a real glass has, and the composition may really crystallise or unmix. VASP then calculated the cells in r²SCAN+rVV10 at one k-point, without spin. A learned potential proposes how the ions follow a strain or a field, and directions in which it slides are pinned. That can leave one cell's modulus a fifth too high. The moduli are Voigt's averages, an upper bound. Neighbours are counted within 0.4 Å of the sum of their covalent radii but not across four-membered rings, and their means are over the atoms. The mean bond length averages each kind of bond's median. The formation energy is from the elements' crystals and molecules, with no correction. The electrons' responses are plain r²SCAN's. The spectrum is of independent electrons on a finer mesh, with the empty bands raised by HSE06's shift. Tauc's line is fitted where α is 100,000 to 400,000 per cm. The index is at 1550 nm, from that spectrum alone. The index leaves out the defects' absorption, below the Tauc gap or under 0.25 eV in r²SCAN. A nearly gapless cell's index can be a fifth from the others'.", "check_against_measurements": {"summary": "Against measurements on chalcogenide films and glasses, this method's mean error, and its root-mean-square error in a change, were: density 3% low and 4% (32 cases, and 1 with no value); Young's modulus 14% low and 20% (32 cases); index 7% high and 11% (18 cases); dielectric constant κ 4% high and 24% (8 cases, and 2 with no value); Tauc gap 22% low and 29% (27 cases). Over amorphous materials of all sorts, they were 1% high and 2% for 50 bond lengths, and 1% high and 13% for 53 coordination numbers. Between like materials the Tauc gap did no better than predicting no change. There were too few cases to judge dielectric constant κ. No formation energy or thermal conductivity was compared.", "properties": {"density": {"bar": "met", "least_change_taken_as_resolved": "10%"}, "Young's modulus": {"bar": "missed, with an error in a change of 20%, against a bar of 13% and 44% for predicting no change", "least_change_taken_as_resolved": "22%"}, "refractive index": {"bar": "missed, with an error in a change of 11%, against a bar of 3.5% and 22% for predicting no change", "least_change_taken_as_resolved": "13%"}, "mean bond length": {"bar": "missed, with an error in a change of 2.7% among films, against a bar of 2% and 22% for predicting no change", "least_change_taken_as_resolved": "4%"}, "mean coordination number": {"bar": "missed, with an error in a change of 13% (15% among films), against a bar of 10% and 69% for predicting no change", "least_change_taken_as_resolved": "17%"}}, "failed": {"Tauc gap, between like materials": "an error in a change of 29%, against a bar of 9% and 24% for predicting no change"}}, "atoms_in_the_cell": {"Ge": 28, "Sb": 4, "Se": 43, "Te": 24}, "density_g_per_cm3": 4.721, "youngs_modulus_gpa": 17.09, "mean_coordination": 2.586, "mean_bond_length_angstrom": 2.496, "formation_energy_ev_per_atom": -0.106, "static_dielectric_constant": 12.173, "refractive_index": 3.048, "tauc_gap_ev": 1.079, "bulk_modulus_gpa": 13.512, "shear_modulus_gpa": 6.628, "electronic_dielectric_constant": 8.594, "hse06_gap_between_levels_at_gamma_ev": 1.132, "failures": [], "structure_from_the_learned_potential": {"cubic_cell_side_angstrom": 14.524, "positions_angstrom": {"Ge": [[12.964, 5.758, 9.689], [13.184, 6.693, 4.115], [2.271, 11.235, 9.912], [1.338, 13.814, 3.936], [14.088, 3.367, 12.405], [12.409, 11.997, 4.262], [0.495, 10.335, 5.115], [1.098, 6.044, 2.462], [10.116, 2.103, 1.527], [6.886, 0.793, 0.635], [7.156, 6.827, 3.788], [10.113, 5.774, 5.092], [3.342, 14.288, 5.417], [14.169, 12.143, 13.065], [0.658, 12.554, 1.845], [2.805, 2.955, 4.89], [9.979, 3.859, 9.734], [4.214, 6.16, 4.355], [3.983, 1.899, 8.746], [10.338, 5.793, 2.5], [4.014, 10.832, 6.533], [13.168, 2.094, 9.75], [9.757, 9.621, 3.728], [7.672, 11.884, 2.258], [9.643, 2.141, 5.19], [5.417, 9.179, 9.548], [13.607, 9.394, 10.149], [13.598, 13.081, 9.782]], "Sb": [[4.328, 12.952, 1.587], [4.905, 5.555, 8.337], [4.631, 3.459, 13.374], [12.255, 0.874, 2.682]], "Se": [[13.824, 13.824, 0.424], [7.946, 11.206, 4.475], [13.81, 10.75, 2.711], [3.222, 5.012, 2.473], [13.197, 11.106, 8.521], [3.338, 3.985, 9.713], [6.13, 3.041, 0.939], [9.075, 0.904, 14.23], [12.726, 0.261, 8.338], [14.088, 7.583, 8.641], [8.698, 7.716, 5.417], [0.708, 1.938, 10.887], [12.056, 6.593, 6.16], [7.11, 14.17, 2.73], [5.882, 9.471, 7.208], [13.949, 4.588, 3.335], [5.311, 14.07, 13.883], [8.26, 6.654, 1.715], [6.164, 4.845, 4.665], [14.099, 5.665, 11.781], [8.766, 0.113, 6.134], [13.178, 3.901, 8.2], [9.497, 11.377, 0.812], [12.396, 13.255, 11.751], [10.74, 13.413, 3.408], [0.791, 7.675, 4.294], [11.465, 10.315, 5.537], [5.754, 10.845, 1.348], [10.654, 6.225, 9.927], [14.247, 12.988, 5.55], [1.101, 9.777, 11.38], [5.896, 2.47, 7.426], [8.536, 2.853, 3.181], [4.56, 1.317, 4.18], [1.44, 13.429, 10.189], [5.258, 8.184, 3.605], [4.905, 13.018, 6.696], [12.867, 10.113, 13.93], [4.426, 0.372, 10.454], [2.019, 10.34, 7.705], [0.678, 3.173, 14.493], [11.902, 7.648, 2.364], [11.969, 2.25, 4.914]], "Te": [[7.827, 1.063, 8.306], [2.437, 6.624, 13.275], [2.632, 1.524, 13.987], [2.842, 6.32, 6.516], [11.651, 9.254, 11.892], [7.679, 8.307, 10.696], [11.603, 2.565, 11.852], [9.03, 4.109, 6.789], [7.615, 4.519, 10.895], [6.377, 6.837, 13.025], [3.027, 10.597, 4.132], [8.328, 10.074, 13.339], [4.4, 8.286, 14.242], [1.994, 1.286, 7.155], [9.629, 9.52, 8.866], [4.721, 11.398, 10.707], [8.39, 11.916, 9.296], [11.085, 4.293, 0.498], [2.351, 11.331, 0.33], [3.59, 7.437, 9.984], [6.401, 1.994, 11.534], [0.85, 1.752, 3.435], [0.388, 7.413, 0.373], [8.865, 12.448, 11.925]]}}, "structure_relaxed_by_dft": {"cubic_cell_side_angstrom": 14.672, "positions_angstrom": {"Ge": [[13.002, 5.723, 10.076], [13.428, 6.658, 3.77], [2.256, 11.251, 9.979], [1.235, 13.995, 4.003], [14.272, 3.233, 12.571], [12.513, 12.17, 4.306], [0.406, 10.446, 5.133], [1.392, 6.315, 2.224], [9.935, 2.16, 1.566], [6.847, 0.643, 0.661], [7.266, 7.139, 4.026], [10.309, 5.853, 5.087], [3.246, 14.502, 5.453], [14.365, 12.252, 13.263], [0.601, 12.787, 1.863], [2.717, 3.027, 4.883], [9.898, 3.987, 10.366], [4.298, 6.381, 4.527], [3.915, 2.102, 8.705], [10.344, 5.947, 2.526], [3.907, 10.974, 6.542], [13.206, 1.992, 9.906], [9.906, 9.736, 3.781], [7.719, 11.907, 2.21], [9.59, 2.335, 5.193], [5.558, 9.45, 9.446], [13.733, 9.397, 10.365], [13.734, 13.09, 9.889]], "Sb": [[4.4, 12.935, 1.738], [4.93, 5.707, 8.48], [4.728, 3.086, 13.29], [12.153, 1.002, 2.623]], "Se": [[13.816, 13.942, 0.453], [7.985, 11.214, 4.436], [13.93, 10.927, 2.763], [3.442, 5.157, 2.617], [13.353, 11.077, 8.663], [3.285, 4.129, 9.78], [6.078, 2.883, 0.842], [9.04, 0.863, 14.399], [12.782, 0.152, 8.485], [14.043, 7.509, 8.881], [9.007, 7.916, 5.547], [0.665, 1.856, 10.947], [12.472, 6.381, 5.894], [7.186, 14.207, 2.768], [5.847, 9.691, 7.085], [14.313, 4.743, 2.675], [5.265, 14.009, 14.12], [8.306, 7.037, 1.904], [6.306, 5.152, 4.914], [14.311, 5.55, 12.074], [8.678, 0.358, 6.2], [13.011, 3.905, 8.491], [9.659, 11.443, 0.866], [12.552, 13.226, 11.878], [10.821, 13.591, 3.504], [0.803, 7.818, 4.045], [11.57, 10.497, 5.61], [5.837, 10.853, 1.239], [10.736, 6.236, 10.586], [14.362, 13.028, 5.655], [1.102, 9.859, 11.529], [5.763, 2.69, 7.313], [8.374, 2.95, 3.208], [4.454, 1.345, 4.156], [1.435, 13.46, 10.127], [5.31, 8.427, 3.76], [4.747, 13.19, 6.754], [13.073, 10.208, 14.149], [4.406, 0.357, 10.224], [2.005, 10.304, 7.792], [0.763, 2.919, 14.599], [11.96, 7.721, 2.254], [11.918, 2.388, 4.827]], "Te": [[7.766, 1.458, 8.31], [3.021, 5.925, 13.48], [2.65, 1.234, 14.044], [2.835, 6.409, 6.627], [11.831, 9.322, 12.147], [8.003, 8.92, 10.251], [11.766, 2.373, 12.101], [9.191, 4.288, 6.864], [7.464, 4.592, 11.436], [7.352, 7.036, 12.868], [2.943, 10.736, 4.139], [8.621, 10.271, 13.484], [5.449, 6.424, 0.087], [1.904, 1.424, 7.164], [9.481, 10.618, 8.638], [4.683, 11.493, 10.807], [8.201, 12.79, 9.765], [10.916, 4.364, 0.546], [2.348, 11.543, 0.39], [4.037, 7.603, 10.343], [6.331, 1.453, 11.484], [0.644, 1.793, 3.57], [1.317, 7.695, 0.04], [9.049, 12.81, 12.335]]}}, "run_times": ["melt and quench on a learned NEP in LAMMPS, and an anneal on PET-MAD-S 1.6, 6 runs (99 to 101 atoms): 776 to 951 s each on 4 vCPUs (AMD EPYC).", "r²SCAN+rVV10 relaxation in VASP, 6 runs (99 to 101 atoms): 464 to 2,030 s each on 16 vCPUs (AMD EPYC, Intel Xeon).", "r²SCAN response to a field in VASP, 4 runs (99 to 101 atoms): 1,274 to 2,833 s each on 16 vCPUs (AMD EPYC, Intel Xeon).", "r²SCAN+rVV10 force constants in VASP, 4 runs (99 to 101 atoms): 488 to 837 s each on 16 vCPUs (AMD EPYC).", "r²SCAN+rVV10 elastic constants in VASP, 6 runs (99 to 101 atoms): 639 to 1,418 s each on 16 vCPUs (AMD EPYC, Intel Xeon).", "HSE06 levels in VASP, 4 runs (99 to 101 atoms): 141 to 250 s each on 16 vCPUs (AMD EPYC, Intel Xeon).", "r²SCAN optical spectrum in VASP, 4 runs (99 to 101 atoms): 428 to 678 s each on 16 vCPUs (AMD EPYC, Intel Xeon)."]}